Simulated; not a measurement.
{"formula": "La2RuIr3P4", "space_group": "P-4m2", "property": "electric field gradients and quadrupole couplings", "method": {"name": "r²SCAN", "program": "dft", "known_error": "These runs use's own PAW data, which differ from the ground state's."}, "notes": ["The gradients are for atoms at rest. Vzz is the tensor's principal value of largest size. A coupling is the size of eQVzz/h, for the isotope's tabulated quadrupole moment Q (Stone, IAEA, INDC(NDS)-0833, 2021). A site's number counts its element's sites in the structure's order.", "Spin–orbit coupling is left out, which can move the gradients at and beside Ir. In our tests it moved some heavy elements' by next to nothing, and Bi's in Bi₂Se₃ by over half."], "caution": "Some of these results are doubtful; see the notes after them.", "values": {"sites": {"La": {"Vzz_1e21_V_per_m2": -0.99, "asymmetry": 0.78, "isotope": "139La", "quadrupole_coupling_size_MHz": 4.93, "highest_NQR_line_MHz": 0.989}, "Ru": {"Vzz_1e21_V_per_m2": -5.38, "asymmetry": 0.0, "isotope": "101Ru", "quadrupole_coupling_size_MHz": 59.8, "highest_NQR_line_MHz": 17.9}, "Ir1": {"Vzz_1e21_V_per_m2": -7.12, "asymmetry": 0.0, "Vzz_axis": "along c", "isotope": "191Ir", "quadrupole_coupling_size_MHz": 140, "highest_NQR_line_MHz": 70.2}, "Ir2": {"Vzz_1e21_V_per_m2": -0.63, "asymmetry": 0.56, "Vzz_axis": "at right angles to c", "isotope": "191Ir", "quadrupole_coupling_size_MHz": 12.5, "highest_NQR_line_MHz": 6.55}, "P1": {"Vzz_1e21_V_per_m2": -2.75, "asymmetry": 0.0}, "P2": {"Vzz_1e21_V_per_m2": -2.75, "asymmetry": 0.0}, "P3": {"Vzz_1e21_V_per_m2": 1.41, "asymmetry": 0.08}}}, "structure": {"cell": {"a": 4.215, "c": 9.563}, "sites": [["La", "2g", 0, 0.5, 0.2603], ["Ru", "1a", 0, 0, 0], ["Ir", "1b", 0.5, 0.5, 0], ["Ir", "2g", 0, 0.5, 0.6111], ["P", "1c", 0.5, 0.5, 0.5], ["P", "1d", 0, 0, 0.5], ["P", "2g", 0, 0.5, 0.8692]], "relaxed_in": "r²SCAN", "starting_structure": "a calculated one from the Alexandria database"}, "ground_state": {"method": "r²SCAN", "program": "dft", "energy_above_hull_meV_per_atom": 0, "magnetic_order": "none"}, "notes_on_the_results": {"notes": ["At Ir2, a coarser mesh of k-points changes the gradient by 15%.", "By Löwdin's projections in the DFT code, Ir1's d orbitals hold 8.04 electrons, and dxy + dx²−y² − (dxz + dyz)/2 − dz² is −0.21, with z along the axis of Vzz; Ir2's d orbitals hold 8.01 electrons, and dxy + dx²−y² − (dxz + dyz)/2 − dz² is +0.08, with z along the axis of Vzz. These counts move charge from anions to cations, so they compare only between sites with like neighbours, and to about 0.03 electron. A positive imbalance makes Vzz more positive, but uneven p orbitals, which aren't counted, often outweigh it.", "The gradient at Ir1 and Ir2 is less sure than the known error says.", "At La, Ru, P1, P2 and P3, a coarser mesh of k-points may change the gradient by up to a quarter, or by 0.04 × 10²¹ V/m² where it is small."]}, "run_times": {"this_property": ["r²SCAN single point with electric field gradients (10 atoms, 2,352 k-points): 86 s on 4 vCPUs (Intel Xeon).", "r²SCAN single point with electric field gradients on a coarser k-mesh as a check (10 atoms, 1,152 k-points): 62 s on 4 vCPUs (Intel Xeon).", "r²SCAN single point (10 atoms, 576 k-points): 35 s on 4 vCPUs (AMD EPYC).", "Together these used 12 vCPU-minutes."]}}